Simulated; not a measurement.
{"formula": "Cu2NiTi3(PO4)6", "space_group": "P1", "property": "band gap", "method": {"name": "HSE06, without phonons or spin–orbit coupling", "program": "dft", "known_error": "In our tests on 44 magnetic insulators of 3d metals, HSE06 missed the measured gap, mostly an edge of absorption, by 0.7 eV on average, and was usually too wide."}, "notes": ["The least direct gap is taken within one spin.", "Coordinates of k are in the reciprocal axes of the conventional cell.", "The remaining notes are on the crystal's structure and ground state.", "r²SCAN binds monovalent Cu in oxides too weakly against divalent Cu and the metal, by about 0.1 eV for each Cu atom in our test against measurement. So it makes Cu₂O unstable against CuO and Cu, though the real one is stable.", "r²SCAN+U can choose the wrong magnetic order, or give one to a crystal that really has none."], "caution": "The crystal's structure or ground state is in some doubt; see the notes after the results.", "structure": {"cell": {"a": 8.308, "b": 8.317, "c": 8.567, "alpha": 118.23, "beta": 92.03, "gamma": 118.4}, "sites": [["Cu", "1a", 0, 0, 0], ["Cu", "1a", 0.4965, 0.9941, 0.4913], ["Ni", "1a", 0.8608, 0.2757, 0.1366], ["Ti", "1a", 0.1355, 0.7024, 0.8448], ["Ti", "1a", 0.3549, 0.2829, 0.6409], ["Ti", "1a", 0.6388, 0.698, 0.3423], ["P", "1a", 0.045, 0.781, 0.2402], ["P", "1a", 0.2521, 0.5122, 0.4581], ["P", "1a", 0.4444, 0.1991, 0.9589], ["P", "1a", 0.5529, 0.78, 0.0263], ["P", "1a", 0.7451, 0.4655, 0.5227], ["P", "1a", 0.9494, 0.1954, 0.7396], ["O", "1a", 0.0209, 0.5702, 0.1822], ["O", "1a", 0.0466, 0.8168, 0.0769], ["O", "1a", 0.0993, 0.3212, 0.2695], ["O", "1a", 0.1065, 0.1795, 0.6578], ["O", "1a", 0.1869, 0.6298, 0.6147], ["O", "1a", 0.2425, 0.0234, 0.9469], ["O", "1a", 0.2435, 0.9733, 0.404], ["O", "1a", 0.341, 0.4227, 0.5277], ["O", "1a", 0.3818, 0.7919, 0.9733], ["O", "1a", 0.4107, 0.1619, 0.7634], ["O", "1a", 0.413, 0.6955, 0.4388], ["O", "1a", 0.4832, 0.4222, 0.1151], ["O", "1a", 0.5037, 0.5511, 0.8774], ["O", "1a", 0.5649, 0.8143, 0.22], ["O", "1a", 0.5842, 0.2983, 0.5586], ["O", "1a", 0.6029, 0.1729, 0.9955], ["O", "1a", 0.6736, 0.5811, 0.4712], ["O", "1a", 0.7477, 0.9478, 0.0345], ["O", "1a", 0.7509, 0.0222, 0.5772], ["O", "1a", 0.8025, 0.3402, 0.3745], ["O", "1a", 0.8793, 0.7972, 0.3068], ["O", "1a", 0.9036, 0.6543, 0.7176], ["O", "1a", 0.9529, 0.16, 0.8976], ["O", "1a", 0.9918, 0.4229, 0.806]], "relaxed_in": "r²SCAN+U (U = 2.4 eV on Ni and 1.4 eV on Ti)", "starting_structure": "a calculated one from the Materials Project"}, "values": {"band_gap_eV": 2.4, "gap_type": "between opposite spins", "valence_top_at": "zone-boundary point k = (0.5, −0.5, 0.5)", "conduction_bottom_at": "zone-boundary point k = (0.5, −0.5, 0)", "least_direct_gap_eV": 2.66, "least_direct_gap_at": "zone-boundary point k = (0.5, −0.5, 0)", "sizes_of_the_largest_moments_within_atomic_spheres_μB": {"Ni": 1.74, "Cu": 0.82}}, "ground_state": {"method": "r²SCAN+U", "program": "dft", "energy_above_hull_meV_per_atom": 43, "band_gap_eV": 0.64, "magnetic_order": "ferrimagnetic"}, "notes_on_the_results": {"notes": ["The valence top is in the spin of the positive moments, and the conduction bottom in the other.", "The remaining notes are on the crystal's structure and ground state.", "The crystal's relaxation began in space group R3 with 36 atoms in the primitive cell, and didn't keep that symmetry."]}, "run_times": {"this_property": ["HSE06 single point with band energies (36 atoms, 3×3×3 k-mesh, bands at 8 k-points, spin-polarised): 2.0 min on 32 vCPUs (AMD EPYC)."]}}